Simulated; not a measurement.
{"formula": "CaNb(PO4)2", "space_group": "C2/m", "property": "altermagnetism and spin splitting", "method": {"name": "r²SCAN", "program": "dft", "known_error": "Its classing of a given order agreed with a second analysis for all 137 antiferromagnets in our tests, so it is as sure as the calculated order and structure."}, "notes": ["In the calculated order, spins are opposed in half of the Nb–Nb pairs at 4.85 Å and in all at 5.33 Å. The real crystal's pattern can be another.", "The remaining notes are on the crystal's structure and ground state.", "r²SCAN can choose the wrong magnetic order, or give one to a crystal that really has none."], "caution": "The crystal's structure or ground state is in some doubt; see the notes after the results.", "values": {"is_altermagnet": false, "largest_spin_moment_within_a_sphere_μB": 0.46}, "structure": {"cell": {"a": 8.114, "b": 5.334, "c": 7.141, "beta": 91.82}, "sites": [["Ca", "2a", 0, 0, 0], ["Nb", "2c", 0, 0, 0.5], ["P", "4i", 0.3591, 0, 0.7352], ["O", "4i", 0.2369, 0, 0.563], ["O", "4i", 0.2766, 0, 0.9193], ["O", "8j", 0.0338, 0.26, 0.2833]], "relaxed_in": "r²SCAN", "starting_structure": "a calculated one from the Alexandria database"}, "ground_state": {"method": "r²SCAN", "program": "dft", "energy_above_hull_meV_per_atom": 48, "magnetic_order": "antiferromagnetic"}, "notes_on_the_results": {"notes": ["It isn't an altermagnet, since a translation takes one spin's atoms to the other's, which makes the two spins' bands the same at every k-point. None of the orders that were searched is one.", "The remaining notes are on the crystal's structure and ground state.", "Without a U, the gap in r²SCAN of a compound with moments on an open d shell can be several times too narrow."]}}